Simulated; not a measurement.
{"material": "amorphous Zr₀.₆Si₀.₄O₁.₄₅N₀.₃₆ on 4H-SiC", "family": "amorphous insulators on GaN and silicon carbide", "design": {"channel": "4H-SiC", "host": "Zr", "guest": "Si", "share": 0.4, "nitrogen": 0.2}, "what": "one cell of amorphous Zr₀.₆Si₀.₄O₁.₄₅N₀.₃₆", "formula": "Zr23N14O55Si15", "method": "Quenched from the melt with the learned potential PET-MAD, which also gave the vibrations, and relaxed with its cell in r²SCAN (our DFT code). The gap with vibrations is from one snapshot, so its difference from the gap at rest is noisy. A gap is at Γ. It passes over one filled level for every 20 anions, and up to as many empty ones that are spread over fewer than ten atoms. The optical permittivity is from r²SCAN in VASP.", "check_against_measurements": {"summary": "Barriers for holes were compared with 18 photoemission values from three groups, mostly of simple oxides on GaN. A change of insulator within one group's values was 0.63 eV off, against 1.03 eV for predicting no change, but among the metal oxides alone it was hardly better than predicting no change. Barriers for electrons failed the same check (1.6 eV off, no better than no change), and oxynitrides, the interface's own dipole and the other properties are unchecked.", "properties": {"barrier for holes": {"bar": "missed, with an error in a change of 0.63 eV, where 0.5 was allowed and predicting no change gives 1.03", "least_change_taken_as_resolved": "0.65 eV"}}, "failed": {"barrier for electrons": "an error in a change of 1.63 eV, against a bar of 0.50 and 1.60 for predicting no change"}}, "known_limit": "Against 12 measured cases on GaN and SiC, ten of this method's conduction edges were within about 0.8 eV, as often high as low. MgO's was about 3 eV too low, and that of an oxide of Al and Ti 1.5 eV too high. So a change in the barrier for electrons between insulators was no better than predicting none.", "caveats": ["By our own rule, a cell is partly crystallised if its cations' strongest Bragg peak is over half a perfect crystal's. Glassy ones have 0.15 to 0.4 of it, and some lie between.", "The hybrid's gaps of these glasses can miss those of real films by about 2 eV either way. Silica's is 9.9 eV against a measured 8.9 (Afanas'ev and Stesmans, 2000), and MgO's barriers on GaN are 2.3 eV for holes and 0.1 for electrons, against a measured 1.2 and 2.8 (Supardan and colleagues, 2019)."], "quench_ps": 14.4, "partly_crystallised": false, "density_g_cm3": 4.269, "optical_permittivity_zz": 4.161, "gap_ev": {"r2scan": 3.42, "hse06": 4.344, "dielectric_dependent_pbe0": 5.022, "dielectric_dependent_pbe0_with_vibrations": 4.514}, "cations": {"Si": {"anions_around": 4.0, "median_bond_angstrom": 1.658}, "Zr": {"anions_around": 6.217, "median_bond_angstrom": 2.17}}, "largest_force_left_ev_angstrom": 0.05, "structure_from_learned_potential": {"lattice_angstrom": [[11.167, 0.0, 0.0], [0.0, 11.167, 0.0], [0.0, 0.0, 11.167]], "sites_fractional": [["O", 0.5003, 0.6238, 0.4031], ["Zr", 0.0678, 0.1558, 0.769], ["O", 0.923, 0.5712, 0.773], ["O", 0.788, 0.8621, 0.981], ["Si", 0.2741, 0.9482, 0.2207], ["Si", 0.8945, 0.4305, 0.7594], ["Si", 0.6485, 0.3331, 0.7219], ["Zr", 0.5823, 0.261, 0.2755], ["Zr", 0.1502, 0.8534, 0.9275], ["Zr", 0.791, 0.238, 0.9677], ["N", 0.792, 0.8753, 0.7101], ["O", 0.463, 0.8905, 0.3905], ["O", 0.1829, 0.8287, 0.7476], ["O", 0.9182, 0.3853, 0.1744], ["O", 0.9541, 0.0535, 0.6836], ["O", 0.2077, 0.5994, 0.8546], ["O", 0.3935, 0.9142, 0.1442], ["Zr", 0.5558, 0.4147, 0.0139], ["O", 0.9752, 0.2071, 0.9266], ["O", 0.6269, 0.7766, 0.2038], ["O", 0.3741, 0.2662, 0.6533], ["O", 0.9975, 0.137, 0.2654], ["O", 0.3984, 0.3736, 0.4403], ["Si", 0.4109, 0.0279, 0.422], ["O", 0.3239, 0.5986, 0.1977], ["N", 0.6493, 0.2628, 0.0974], ["O", 0.7765, 0.0342, 0.5238], ["O", 0.5365, 0.1011, 0.3906], ["O", 0.5494, 0.8928, 0.9776], ["N", 0.5335, 0.4315, 0.2314], ["O", 0.8721, 0.4049, 0.9056], ["O", 0.1781, 0.3498, 0.2615], ["Zr", 0.0183, 0.3209, 0.3109], ["Zr", 0.3576, 0.7303, 0.4031], ["Zr", 0.7626, 0.2129, 0.508], ["O", 0.6365, 0.7174, 0.8378], ["O", 0.1693, 0.9826, 0.1303], ["N", 0.6749, 0.1008, 0.9208], ["O", 0.9386, 0.862, 0.5301], ["Zr", 0.6881, 0.5148, 0.5339], ["O", 0.8642, 0.1022, 0.0989], ["Zr", 0.2417, 0.6462, 0.689], ["O", 0.8481, 0.6575, 0.0399], ["O", 0.5434, 0.9146, 0.7071], ["N", 0.8298, 0.9279, 0.284], ["O", 0.548, 0.4046, 0.631], ["O", 0.4787, 0.5318, 0.8705], ["Zr", 0.9472, 0.5007, 0.0442], ["Si", 0.0848, 0.5825, 0.4556], ["N", 0.1479, 0.2131, 0.5879], ["Zr", 0.1484, 0.6806, 0.197], ["Zr", 0.346, 0.9128, 0.708], ["Si", 0.4092, 0.8466, 0.0161], ["N", 0.3536, 0.04, 0.5591], ["O", 0.9359, 0.2509, 0.4831], ["Zr", 0.6531, 0.7964, 0.6155], ["Zr", 0.3441, 0.4271, 0.272], ["O", 0.4043, 0.7266, 0.7678], ["Si", 0.8673, 0.9655, 0.6107], ["O", 0.2475, 0.0854, 0.7518], ["O", 0.2102, 0.2103, 0.0493], ["Zr", 0.8545, 0.7742, 0.3902], ["Zr", 0.6511, 0.7335, 0.0254], ["O", 0.0816, 0.0163, 0.913], ["N", 0.3648, 0.3999, 0.0465], ["O", 0.6669, 0.2023, 0.6609], ["Zr", 0.6088, 0.5925, 0.2629], ["Si", 0.3465, 0.2499, 0.0751], ["O", 0.5937, 0.0482, 0.159], ["O", 0.2481, 0.7574, 0.0499], ["Si", 0.9103, 0.7829, 0.9962], ["O", 0.7579, 0.1553, 0.3148], ["N", 0.0008, 0.3351, 0.7126], ["O", 0.6829, 0.8234, 0.4434], ["Zr", 0.061, 0.1147, 0.0656], ["Si", 0.5199, 0.6418, 0.7858], ["Zr", 0.6692, 0.9423, 0.8463], ["Si", 0.4062, 0.3883, 0.5839], ["Si", 0.2814, 0.157, 0.6245], ["Si", 0.044, 0.3205, 0.5677], ["O", 0.4444, 0.1651, 0.0018], ["O", 0.3337, 0.9093, 0.9061], ["N", 0.1108, 0.5513, 0.0774], ["O", 0.7533, 0.5927, 0.3651], ["Si", 0.5828, 0.1315, 0.0393], ["O", 0.9799, 0.7807, 0.8673], ["N", 0.6463, 0.3409, 0.8696], ["Zr", 0.3106, 0.5742, 0.9974], ["N", 0.0496, 0.436, 0.4651], ["N", 0.0813, 0.6509, 0.5896], ["O", 0.4574, 0.7061, 0.0217], ["O", 0.2166, 0.6004, 0.3869], ["Si", 0.8622, 0.0749, 0.244], ["O", 0.3974, 0.2426, 0.2151], ["O", 0.3308, 0.5042, 0.6252], ["O", 0.3262, 0.779, 0.5658], ["O", 0.2358, 0.8263, 0.2947], ["Zr", 0.944, 0.7223, 0.6874], ["O", 0.674, 0.3516, 0.4256], ["O", 0.02, 0.8088, 0.0858], ["Zr", 0.6356, 0.9445, 0.299], ["O", 0.646, 0.5621, 0.0752], ["O", 0.8013, 0.6672, 0.5755], ["O", 0.0063, 0.6621, 0.3478], ["O", 0.577, 0.6275, 0.6462], ["O", 0.3072, 0.0478, 0.3201], ["N", 0.7719, 0.4149, 0.6633]]}, "structure_after_r2scan": {"lattice_angstrom": [[11.089, 0.244, -0.126], [0.244, 11.377, 0.056], [-0.126, 0.056, 11.092]], "sites_fractional": [["O", 0.5108, 0.6211, 0.407], ["Zr", 0.0666, 0.1554, 0.7628], ["O", 0.929, 0.5654, 0.7898], ["O", 0.7859, 0.8593, 0.9811], ["Si", 0.2751, 0.9428, 0.2156], ["Si", 0.8929, 0.4304, 0.7637], ["Si", 0.6491, 0.3362, 0.7256], ["Zr", 0.5843, 0.2586, 0.2794], ["Zr", 0.1495, 0.8556, 0.9239], ["Zr", 0.7856, 0.2362, 0.9644], ["N", 0.7898, 0.8748, 0.7081], ["O", 0.4662, 0.8825, 0.3952], ["O", 0.1807, 0.8335, 0.7435], ["O", 0.9239, 0.3897, 0.1665], ["O", 0.9405, 0.0644, 0.6814], ["O", 0.2046, 0.6089, 0.8529], ["O", 0.3984, 0.9081, 0.1442], ["Zr", 0.5552, 0.4161, 0.019], ["O", 0.9706, 0.2033, 0.9209], ["O", 0.6375, 0.7703, 0.2054], ["O", 0.3739, 0.2618, 0.648], ["O", 0.0022, 0.1421, 0.2639], ["O", 0.3957, 0.3805, 0.4415], ["Si", 0.4116, 0.021, 0.4188], ["O", 0.3278, 0.6006, 0.2001], ["N", 0.6463, 0.2584, 0.0982], ["O", 0.7702, 0.0349, 0.5202], ["O", 0.5351, 0.0881, 0.3825], ["O", 0.5533, 0.889, 0.9755], ["N", 0.536, 0.43, 0.2307], ["O", 0.8675, 0.3986, 0.9073], ["O", 0.1802, 0.3539, 0.2616], ["Zr", 0.0207, 0.3244, 0.3091], ["Zr", 0.3602, 0.7255, 0.4022], ["Zr", 0.7702, 0.2124, 0.5146], ["O", 0.6388, 0.7103, 0.8382], ["O", 0.1697, 0.9791, 0.1207], ["N", 0.6707, 0.0991, 0.919], ["O", 0.9443, 0.8687, 0.5377], ["Zr", 0.6759, 0.5129, 0.5354], ["O", 0.8663, 0.1068, 0.0976], ["Zr", 0.2406, 0.6502, 0.6869], ["O", 0.8521, 0.6579, 0.039], ["O", 0.5394, 0.9078, 0.7058], ["N", 0.8341, 0.9424, 0.283], ["O", 0.5413, 0.4054, 0.6371], ["O", 0.4785, 0.536, 0.8733], ["Zr", 0.9531, 0.5011, 0.0339], ["Si", 0.0844, 0.5842, 0.4549], ["N", 0.1459, 0.2139, 0.5861], ["Zr", 0.1456, 0.6826, 0.1948], ["Zr", 0.343, 0.9108, 0.7053], ["Si", 0.4168, 0.8474, 0.0131], ["N", 0.3537, 0.0378, 0.5553], ["O", 0.9367, 0.2635, 0.4794], ["Zr", 0.6525, 0.7923, 0.6107], ["Zr", 0.3425, 0.43, 0.2707], ["O", 0.3999, 0.7286, 0.7719], ["Si", 0.8622, 0.9677, 0.6142], ["O", 0.2505, 0.0835, 0.7481], ["O", 0.2067, 0.2152, 0.0521], ["Zr", 0.8737, 0.8009, 0.3877], ["Zr", 0.6575, 0.7272, 0.0247], ["O", 0.0833, 0.0188, 0.9072], ["N", 0.3612, 0.4023, 0.0447], ["O", 0.6789, 0.207, 0.6699], ["Zr", 0.6157, 0.584, 0.2625], ["Si", 0.3435, 0.2553, 0.0758], ["O", 0.5985, 0.0447, 0.1548], ["O", 0.2431, 0.7548, 0.0493], ["Si", 0.9117, 0.7815, 0.9986], ["O", 0.7656, 0.1704, 0.3154], ["N", 0.0017, 0.3378, 0.7124], ["O", 0.6994, 0.8201, 0.4386], ["Zr", 0.0613, 0.1182, 0.0619], ["Si", 0.5192, 0.643, 0.7877], ["Zr", 0.6669, 0.944, 0.8449], ["Si", 0.4007, 0.3869, 0.5866], ["Si", 0.2828, 0.1555, 0.6212], ["Si", 0.0443, 0.3277, 0.5667], ["O", 0.4392, 0.1661, 0.0034], ["O", 0.332, 0.9083, 0.9059], ["N", 0.1148, 0.5545, 0.0773], ["O", 0.7502, 0.5564, 0.3748], ["Si", 0.5813, 0.133, 0.038], ["O", 0.981, 0.7788, 0.8705], ["N", 0.6422, 0.3396, 0.874], ["Zr", 0.3101, 0.5795, 0.9971], ["N", 0.0529, 0.4406, 0.4626], ["N", 0.0747, 0.6516, 0.5897], ["O", 0.4609, 0.7075, 0.0235], ["O", 0.2173, 0.6034, 0.3897], ["Si", 0.865, 0.086, 0.2445], ["O", 0.3984, 0.247, 0.2172], ["O", 0.3214, 0.5004, 0.6301], ["O", 0.3234, 0.7763, 0.5629], ["O", 0.2382, 0.8246, 0.2903], ["Zr", 0.936, 0.713, 0.6929], ["O", 0.661, 0.3383, 0.4387], ["O", 0.0161, 0.8101, 0.0945], ["Zr", 0.6319, 0.9366, 0.293], ["O", 0.6534, 0.5569, 0.0754], ["O", 0.7929, 0.6607, 0.5901], ["O", 0.0047, 0.667, 0.3445], ["O", 0.5671, 0.6319, 0.6456], ["O", 0.3062, 0.0415, 0.3134], ["N", 0.7667, 0.4198, 0.6711]]}, "run_times": ["r²SCAN and HSE06 on the channel's crystal in our DFT code (8 atoms): 8 s on 16 vCPUs (Intel Xeon).", "melt, quench and vibrations of the glass with PET-MAD, 6 runs (107 atoms): 1,816 to 1,917 s each on 4 vCPUs (AMD EPYC).", "r²SCAN relaxation of the glass in our DFT code, 6 runs (107 atoms): 194 to 818 s each on 16 vCPUs (Intel Xeon).", "levels of the glass in our DFT code, once with HSE06 and twice with dielectric-dependent PBE0, 6 runs (107 atoms): 293 to 1,226 s each on 16 vCPUs (Intel Xeon).", "melt and quench of the insulator on the channel with PET-MAD, 10 runs (278 atoms): 1,260 to 1,897 s each on 16 vCPUs (AMD EPYC).", "r²SCAN relaxation of the stack in our DFT code, 10 runs (374 atoms): 201 to 649 s each on 16 vCPUs (Intel Xeon)."]}